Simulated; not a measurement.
{"formula": "Sr3(BO3)P", "space_group": "P6_3/mmc", "property": "point defect", "of": {"defect": "La on Sr's site", "site": ["Sr", "2b", 0, 0, 0.25]}, "method": {"name": "HSE06 supercell at one k-point, with the atoms held where r²SCAN left them after a search in PBEsol, and corrected for its size", "program": "VASP 6.6.1, with our DFT code for the band gap and the permittivities, and pydefect 0.10.1 for the correction", "known_error": "Twenty donors' levels were 0.13 eV from measured ones on average, but the eight deeper than 0.1 eV were 0.3 off and the worst 1.2."}, "notes": ["Charges from +1 to −1 were calculated, in a supercell of 64 atoms whose images lie 10.5 Å apart. There, at one mean-value k-point, away from Γ, VASP relaxed eleven defect structures with PBEsol, and then, with r²SCAN, the best at each charge that the defect held. A relaxation stops, often at its first step in the second functional, once it is predicted to gain under 4 meV more in the first or 8 meV in the second, and that gain is counted. One that runs out of steps may have up to 50 meV left. The size correction (after Kumagai and Oba) uses a static permittivity of 10.5 to 12.6 by axis. Of two sites it is on the one that is lowest at a charge of +1, by 0.35 eV in PBEsol. Its other charges were started only there, and on another site its levels may differ.", "Only the nearest neighbours are listed, so longer bonds may be left out.", "The remaining notes are on the crystal's structure and ground state.", "The gap in r²SCAN is typically 20 to 30% too narrow, by our tests."], "caution": "Some of these results are doubtful; see the notes after them.", "values": {"host_band_gap_eV": 2.91, "stable_charges": null, "transition_levels": [{"charges": "+1/0", "above_valence_band_eV": null, "below_conduction_band_eV": null}]}, "structure": {"cell": {"a": 5.262, "c": 12.742}, "sites": [["Sr", "2b", 0, 0, 0.25], ["Sr", "4f", "1/3", "2/3", 0.6009], ["B", "2c", "1/3", "2/3", 0.25], ["P", "2a", 0, 0, 0], ["O", "6h", 0.4845, 0.969, 0.25]], "relaxed_in": "r²SCAN", "starting_structure": "a measured one from the Crystallography Open Database"}, "ground_state": {"method": "r²SCAN", "program": "our DFT code", "energy_above_hull_meV_per_atom": 0, "magnetic_order": "none"}, "notes_on_the_results": {"notes": ["VASP then ran HSE06 on three of the defect's structures and on the perfect cell, with the atoms held. Those are the states that were stable in r²SCAN or might become so, with any other spin that lay lowest in PBEsol but that neither of the two could hold, and the hybrid hasn't tested any other charge. The valence-band top is the perfect cell's highest level, moved by r²SCAN's step from its k-point to the true top, and the gap of 2.9 eV is HSE06's by our DFT code.", "The study in r²SCAN has these doubts. At a charge of 0 the electron settles on La, whose empty 4f levels r²SCAN puts too low, so that charge's energy and levels aren't settled. The hybrid ran only on its structures, so a level beside a charge of 0 isn't settled here either.", "As the Fermi level rises through the gap, the defect's charge seems to go from +1 to 0. (+1/0) isn't settled: at a charge of 0, the study in r²SCAN, with self-interaction taken out, traps its electron, and the hybrid binds it less than that study does, and by under 0.6 eV if at all, on a structure from that study. It isn't known whether the defect can turn negative.", "Counting from the valence-band top, the study from r²SCAN's energies, in the same gap, has (+1/0) at 2.55 eV. That study's energy at a charge of 0 isn't plain r²SCAN's, whose self-interaction tends to spread a carrier. The trapped electron's energy is taken from its orbital, as calculated in the same structure without that carrier. Not all of that study's levels are settled.", "At a charge of +1, it has 6 O at 2.59 Å, 3 B at 3.02 Å and 2 P at 3.11 Å, where Sr had 6 O at 2.63 Å, 3 B at 3.04 Å and 2 P at 3.19 Å.", "With self-interaction taken out, the study in r²SCAN traps an electron 0.36 eV from the conduction-band bottom, at a charge of 0. Methods can differ by half an eV or more on such a carrier, even on one structure.", "Where La has a partly filled d or f shell, its levels are less sure, since its structures and spins come from semilocal functionals, and a hybrid too can misplace such a shell. At a charge of −1 the extra electrons spread widely from each of the search's usual starting structures that settled in PBEsol, whose conduction band lies too low. So four distorted starting structures were relaxed again at a k-point where that band lies 0.11 eV higher. None gave a settled structure with those electrons localised in the gap. A DX centre isn't ruled out.", "These further numbers aren't settled. A state at a charge of 0 isn't counted, since a carrier is bound less than in r²SCAN with its self-interaction taken out. If it is counted, then by HSE06's own states, at +1 and 0, (+1/0) lies 0.03 eV inside the conduction band.", "No starting structure put a second electron into the first one's distortion, so a state with two may lie lower than any here, which would deepen its level or add one.", "HSE06 often makes so wide a gap too narrow, by a few tenths of an eV or, in the widest, by over 2 eV, so levels may lie further from one edge or both than is given, and one just inside the true gap may be missed."]}, "run_times": {"this_property": ["Our DFT code, r²SCAN single point (16 atoms, 50 k-points): 11 s on 4 vCPUs (AMD EPYC).", "Our DFT code, HSE06 single point with band energies (16 atoms, 50 k-points, bands at 2 k-points): 55 s on 16 vCPUs (AMD EPYC).", "Our DFT code, r²SCAN single point with band energies (16 atoms, 108 k-points, bands at 4 k-points): 12 s on 4 vCPUs (AMD EPYC).", "Our DFT code, r²SCAN DFPT Γ-point phonons, permittivity and Born charges with their ground state (16 atoms, 75 k-points, further k-points of its own for the field's response): 39 s on 16 vCPUs (AMD EPYC).", "pydefect, finite-size charge corrections, 18 runs: 2 to 4 s each on 4 vCPUs, summing to 44 s.", "Its runs, timed or not, include those on the perfect crystal, and the semilocal search for the defect's structures."]}}